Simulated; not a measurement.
{"formula": "C10H7F3N2O2", "space_group": "P2_1", "property": "refractive index and optical absorption", "method": {"name": "r²SCAN+rVV10 by independent particles, moved to HSE06's gap, without excitons, local fields, phonons or spin–orbit coupling", "program": "dft", "known_error": "In our tests on three crystals of molecules or rare-gas atoms the refractive index was 6 to 9% too high, partly because their relaxed cells are denser than the measured ones."}, "notes": ["Local fields, which are strong in a molecule or a molecular ion, would lower the index most along its bonds, and can halve the birefringence, though they hardly changed a carbonate's.", "The onsets rest on HSE06's gap, which is too narrow in such crystals, and leave out excitons, which lower a real edge and so take back much of that error, or reverse it. In our two tests, that gap lay 0.3 and 0.4 eV above the measured edge of absorption.", "Coordinates of k are in the reciprocal axes of the conventional cell.", "The remaining notes are on the crystal's structure and ground state.", "In a crystal of molecules, the gap in r²SCAN+rVV10 was typically 35 to 45% narrower than by G₀W₀ in our tests."], "structure": {"cell": {"a": 7.837, "b": 6.558, "c": 9.986, "beta": 94.39}, "sites": [["C", "2a", 0.0627, 0, 0.3384], ["C", "2a", 0.2275, 0.8293, 0.0632], ["C", "2a", 0.2406, 0.8631, 0.9272], ["C", "2a", 0.2482, 0.947, 0.3052], ["C", "2a", 0.2659, 0.9852, 0.1556], ["C", "2a", 0.2914, 0.0528, 0.8824], ["C", "2a", 0.2738, 0.7306, 0.3355], ["C", "2a", 0.3153, 0.1762, 0.1107], ["C", "2a", 0.3279, 0.209, 0.9742], ["C", "2a", 0.3673, 0.0785, 0.3998], ["H", "2a", 0.2125, 0.741, 0.8562], ["H", "2a", 0.1878, 0.6807, 0.097], ["H", "2a", 0.3026, 0.0788, 0.7764], ["H", "2a", 0.3437, 0.3002, 0.1806], ["H", "2a", 0.3677, 0.3573, 0.9399], ["H", "2a", 0.3306, 0.2383, 0.395], ["H", "2a", 0.3708, 0.0227, 0.5029], ["O", "2a", 0.3706, 0.7237, 0.6403], ["O", "2a", 0.3963, 0.3965, 0.661], ["N", "2a", 0.291, 0.5592, 0.3573], ["N", "2a", 0.452, 0.5654, 0.6379], ["F", "2a", 0.0501, 0.388, 0.7364], ["F", "2a", 0.0302, 0.1966, 0.3135], ["F", "2a", 0.0401, 0.9644, 0.468]], "relaxed_in": "r²SCAN+rVV10", "starting_structure": "a measured one from the Crystallography Open Database"}, "values": {"refractive_index_at_long_wavelengths": 1.64, "electronic_permittivity": 2.7, "refractive_index_at_589_nm": 1.67, "refractive_index_at_589_nm_by_polarisation": {"nearly perpendicular to the bc plane": 1.51, "at 4° from c": 1.68, "along b": 1.81}, "birefringence_at_long_wavelengths": 0.281, "birefringence_at_589_nm": 0.308, "abbe_number": 31, "onset_of_direct_absorption_at_1_per_μm_eV": 4.08, "onset_above_band_gap_eV": 0.21, "onset_of_direct_absorption_at_10_per_μm_eV": 5.84, "direct_absorption_at_589_nm_per_μm": 0, "efficiency_of_an_ideal_solar_cell_0.5_μm_thick_by_direct_absorption_percent": 0.0}, "ground_state": {"method": "r²SCAN+rVV10", "program": "dft", "energy_above_hull_meV_per_atom": 446, "magnetic_order": "none"}, "notes_on_the_results": {"notes": ["Every transition is moved up by 0.95 eV, which makes the least direct gap 3.87 eV, as in HSE06. That is also its band gap, to within 0.02 eV.", "The transition across r²SCAN+rVV10's least direct gap, at the zone-boundary point k = (0, 0, 0.5), is weak: its Kane energy 2|p|²/m is 0.02 eV, as a mean over polarisations. The first transition at that point whose mean Kane energy is 1 eV or more lies 2.07 eV higher.", "Some polarisation reaches 1 per μm at 3.93 eV, and each has done so by 5.50 eV. But they don't all reach it at once until 5.89 eV.", "Up to 11 eV, the mean ε₂, smoothed by 0.1 eV, has 5 peaks, of which the lowest in energy and the most prominent are 0.14 at 4.2 eV, 6.4 at 6.3 eV, 0.90 at 8.1 eV and 2.4 at 9.3 eV.", "The remaining notes are on the crystal's structure and ground state.", "Its volume ends 9% smaller than in the measured structure from which it began. The calculation leaves out thermal and zero-point expansion."]}, "run_times": {"this_property": ["HSE06 single point with band energies (48 atoms, 18 k-points, bands at 7 k-points): 45 s on 16 vCPUs (AMD EPYC).", "r²SCAN+rVV10 single point with independent-particle optics (48 atoms, 36 k-points, 18-point k-mesh for the optics, 211 bands, k·p interpolation between the k-points): 29 s on 16 vCPUs (AMD EPYC).", "r²SCAN+rVV10 single point with independent-particle optics (48 atoms, 36 k-points, 1 k-point for the optics, 69 empty bands): 33 s on 16 vCPUs (AMD EPYC).", "Together these used 29 vCPU-minutes."]}}